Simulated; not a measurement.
{"formula": "Na2Te", "space_group": "Fm-3m", "property": "band gap", "method": {"name": "HSE06, without phonons or spin–orbit coupling, but for the values that name the coupling", "program": "dft", "known_error": "In our tests on 150 semiconductors to which it gave 1 to 4 eV, HSE06 missed the measured gap by 0.3 eV on average, and was up to about 1 eV too narrow in ionic ones."}, "notes": ["The change that spin–orbit coupling makes to the gap is from HSE06 made self-consistent with it.", "In our tests on 16 gaps under 4 eV, HSE06 with the coupling was 0.2 eV narrower than measured on average, and it can be 1 eV narrower in an ionic crystal."], "caution": "The crystal's structure or ground state is in some doubt; see the notes after the results.", "values": {"band_gap_eV": 2.93, "gap_type": "direct", "valence_top_at": "Γ", "conduction_bottom_at": "Γ", "least_direct_gap_eV": 2.93, "band_gap_with_spin_orbit_eV": 2.67, "least_direct_gap_with_spin_orbit_eV": 2.67}, "structure": {"cell": {"a": 7.24}, "sites": [["Na", "8c", 0.25, 0.25, 0.25], ["Te", "4a", 0, 0, 0]], "relaxed_in": "r²SCAN+rVV10", "starting_structure": "a measured one from the Crystallography Open Database"}, "ground_state": {"method": "r²SCAN+rVV10", "program": "dft", "energy_above_hull_meV_per_atom": 0, "band_gap_eV": 2.64, "band_gap_with_spin_orbit_eV": 2.4, "magnetic_order": "none"}, "notes_on_the_results": {"notes": ["The remaining notes are on the crystal's structure and ground state.", "Learned potentials relaxed some other structures of this formula and put them higher, and DFT didn't calculate them, so one may still be lower."]}, "run_times": {"this_property": ["HSE06 single point with band energies (3 atoms, 5×5×5 k-mesh, bands at 2 k-points): 5 s on 16 vCPUs (AMD EPYC).", "HSE06 single point (3 atoms, 4×4×4 k-mesh): 5 s on 16 vCPUs (AMD EPYC).", "HSE06+SOC single point (3 atoms, 4×4×4 k-mesh): 12 s on 16 vCPUs (AMD EPYC).", "Together these used 5.9 vCPU-minutes."]}}